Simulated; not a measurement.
{"material": "amorphous SiO₂/largely crystalline HfO₂ with an oxide layer of 50% Ba and 50% Pa", "family": "dipole layers between amorphous silica and largely crystalline hafnia", "design": {"dopant": "Ba", "codopant": "Pa", "share": 50}, "added_cations_1e14_per_cm2": {"Ba": 3.63, "Pa": 3.63}, "method": "Learned potentials made this structure. NEP89 quenched the two films, and PET-MAD relaxed them, and then, with every mass set to 25 u, melted the middle of the stack at 5000 K, held it at 3200 K for 4.5 ps, cooled it to 1400 K in 9 ps and then to 100 K, and relaxed it. r²SCAN at 500 eV (PAW, Γ point, dipole correction) then relaxed it for up to 12 steps, towards 0.12 eV/Å. Atoms tagged 0 stayed where the potentials put them, and those tagged 2 moved as one body. The undoped stacks' and crystalline oxides' values were calculated beforehand in the DFT code, with the same PAW files. A threshold shift is the vacuum step of a blank, which is the same stack with a layer of HfO₂, less this stack's.", "check_against_measurements": "This method missed its check: for six elements, differences between mean shifts were 0.32 V off, where 0.25 was allowed and predicting no change gives 0.44. That supports a large change's direction, and not its size. The other quantities are unchecked. No measured shift was compared for Ba. No measured shift was compared for Pa.", "limits": "There is no silicon channel, gate metal or fixed charge, and the layer was put at the interface by hand. The potentials have no explicit long-range electrostatics. PET-MAD's energies favour large dipoles more than r²SCAN's do, so it probably exaggerates differences between layers. The slab's free faces can set its gap. The melt's height is fixed by an assumed volume for each oxide, which the added thickness mostly repeats.", "note": "This is one small glass. Its step scatters from glass to glass by 0.6 to 1.2 V, depending on the layer, so only the mean of many is a prediction. A state's shares are as the DFT code divides it among the atoms, and another division would give other shares.", "zero_of_the_shifts": "The blank only adds HfO₂ to HfO₂, which should shift nothing, yet its vacuum step lies 0.26 ± 0.05 V from that of the stack with no layer, for an unknown cause. So the zero of these shifts is unsure by about that much, and those from the blank were mostly more negative than the measured ones.", "threshold_shift_of_all_cells_V": {"mean": -0.665, "standard_error": 0.073, "cells": 128, "mean_from_the_stack_with_no_layer": -0.401}, "r2SCAN": {"vacuum_step_hafnia_less_silica_eV": -0.267, "slab_gap_eV": 2.651, "highest_filled_state_shares": {"O": 0.94, "Si": 0.04, "Hf": 0.0, "Pa": 0.0, "Ba": 0.03}, "lowest_empty_state_shares": {"O": 0.1, "Si": 0.0, "Hf": 0.0, "Pa": 0.89, "Ba": 0.0}, "threshold_shift_V": -1.292, "largest_force_left_eV_per_angstrom": 0.077, "dopants": {"Ba": {"effective_coordination_number": 6.75, "oxygen_bond_angstrom": 2.728, "share_of_its_oxygens_on_Si": 0.46, "share_of_its_oxygens_on_Hf": 0.5}, "Pa": {"effective_coordination_number": 4.56, "oxygen_bond_angstrom": 2.109, "share_of_its_oxygens_on_Si": 0.21, "share_of_its_oxygens_on_Hf": 0.63}}, "Si_O_Si_bridges": 42, "oxygens_on_one_Si": 12, "O_O_bonds": 0}, "structure_from_the_learned_potentials": {"cell_angstrom": [10.5, 10.5, 30.0], "elements": "O O Si O O O O Si Si O O Si O O O Si O O Si Si Si O O Si O O O Si O O Si Si O O O O O Si Si O O O Si Si O O Si O O Si O O O O O O O O O Si O Si Si O O O O Si Si O O Si O Hf O Hf O Hf Hf O O Hf Hf O O O O Hf O O O O O O O Hf O Hf O Hf O Hf O O Hf O O Hf O O O Hf O Hf O O O O O Hf O O O Hf O O O O Hf Hf O Hf Hf Hf O O O Hf O O O O O Hf O O O O O O Pa Ba O O O O Pa Ba Pa Ba O O O O Ba Pa", "tags": "0111010001010011100100100000110011000100101011101110101000011010111101111122111211212222112221121111121221112222222211111211121212211212222112221111111111111111111111", "positions_angstrom": [[2.293, 9.936, 7.36], [7.78, 0.546, 10.234], [6.014, 8.545, 19.757], [2.964, 5.215, 11.017], [10.026, 10.475, 7.566], [9.54, 7.418, 12.244], [7.614, 9.796, 6.257], [3.198, 8.731, 6.766], [0.568, 2.601, 8.834], [3.784, 0.804, 15.444], [9.346, 1.275, 5.469], [3.815, 1.323, 11.284], [1.461, 1.271, 8.841], [9.196, 4.045, 5.6], [7.278, 4.286, 13.524], [6.596, 5.899, 9.965], [3.157, 3.601, 17.073], [6.15, 9.936, 8.412], [1.002, 10.329, 8.26], [7.852, 4.062, 12.048], [3.392, 6.002, 7.642], [3.493, 7.612, 7.919], [9.239, 4.944, 11.691], [0.441, 7.893, 5.966], [5.853, 1.203, 6.451], [0.282, 7.858, 7.607], [1.754, 5.787, 7.709], [6.083, 5.442, 6.908], [7.959, 6.779, 10.217], [5.104, 0.481, 10.734], [0.398, 6.431, 8.418], [9.341, 2.633, 6.389], [6.953, 4.435, 10.682], [3.705, 2.73, 10.466], [2.081, 8.043, 5.694], [0.166, 2.857, 7.292], [4.703, 9.292, 6.284], [3.041, 4.086, 9.875], [6.062, 10.117, 6.796], [10.09, 9.16, 5.385], [4.018, 6.029, 13.198], [6.029, 2.026, 8.912], [3.938, 6.46, 11.636], [9.2, 10.286, 6.16], [0.806, 9.521, 9.668], [1.48, 3.748, 9.511], [1.04, 10.182, 11.127], [9.614, 5.577, 7.822], [10.202, 0.653, 11.508], [3.007, 1.501, 14.212], [9.699, 2.418, 9.678], [6.267, 6.156, 8.351], [6.292, 6.204, 16.216], [4.55, 5.86, 6.441], [2.45, 0.472, 11.16], [10.116, 6.56, 5.454], [7.469, 5.895, 6.135], [5.995, 3.833, 6.912], [8.076, 2.392, 7.369], [6.266, 0.574, 9.599], [1.701, 0.643, 13.785], [9.087, 5.544, 6.245], [8.973, 1.506, 10.79], [3.85, 4.76, 8.612], [0.997, 9.073, 12.269], [3.305, 7.883, 11.503], [5.348, 6.413, 10.803], [10.497, 8.246, 13.269], [6.465, 2.39, 7.394], [8.342, 2.471, 11.934], [0.141, 6.495, 10.011], [9.32, 6.437, 11.002], [4.755, 2.697, 19.051], [10.252, 4.032, 19.16], [4.683, 0.718, 22.606], [8.175, 1.98, 24.185], [2.871, 10.288, 20.946], [10.334, 8.775, 19.151], [3.03, 3.804, 19.075], [6.421, 3.131, 24.614], [0.943, 7.304, 14.142], [5.01, 7.098, 17.396], [9.921, 4.565, 23.082], [3.166, 4.964, 20.79], [4.682, 5.968, 22.6], [9.928, 0.689, 24.559], [1.172, 0.723, 22.601], [4.677, 7.227, 24.182], [1.666, 9.094, 15.983], [8.266, 4.907, 18.806], [9.931, 8.38, 24.612], [8.178, 8.696, 22.799], [4.68, 8.694, 22.793], [6.287, 9.92, 20.623], [8.808, 10.146, 18.698], [4.676, 1.98, 24.185], [6.516, 1.985, 20.695], [4.791, 6.073, 20.537], [0.865, 0.13, 18.724], [8.286, 6.082, 20.551], [6.424, 4.749, 20.857], [1.173, 1.98, 24.184], [0.965, 5.046, 15.655], [1.172, 3.447, 22.792], [1.174, 7.231, 24.179], [6.627, 7.331, 20.668], [4.02, 1.588, 12.887], [1.387, 3.27, 16.363], [6.432, 0.689, 24.556], [4.675, 3.442, 22.79], [2.924, 5.938, 24.544], [9.928, 9.817, 23.085], [8.171, 5.973, 22.602], [2.924, 4.561, 23.08], [8.172, 3.446, 22.794], [1.167, 5.971, 22.599], [9.824, 2.07, 20.06], [9.767, 4.712, 20.971], [4.435, 8.872, 16.574], [8.218, 0.807, 20.379], [3.278, 6.521, 16.483], [2.925, 8.378, 24.61], [4.914, 5.322, 18.672], [6.581, 3.445, 19.127], [1.761, 8.247, 18.468], [6.426, 5.938, 24.558], [7.802, 1.897, 18.584], [6.425, 8.379, 24.615], [4.541, 1.122, 20.474], [6.431, 9.813, 23.088], [8.183, 0.722, 22.603], [1.272, 1.052, 20.526], [9.741, 1.266, 17.732], [6.424, 4.564, 23.084], [8.736, 0.852, 16.037], [9.923, 3.132, 24.612], [2.925, 0.688, 24.552], [8.177, 7.228, 24.186], [2.924, 3.129, 24.61], [2.898, 2.312, 20.66], [10.009, 10.132, 20.97], [1.177, 8.697, 22.788], [9.922, 5.939, 24.554], [2.928, 9.813, 23.085], [2.507, 3.01, 14.549], [6.708, 3.545, 16.901], [4.238, 0.21, 18.651], [0.834, 1.252, 16.352], [6.507, 8.462, 18.236], [9.04, 6.131, 15.285], [2.757, 10.029, 17.337], [6.332, 0.225, 16.799], [9.916, 7.584, 17.562], [1.316, 2.656, 18.769], [9.646, 9.361, 14.09], [9.582, 7.462, 20.363], [10.112, 0.928, 14.361], [3.353, 8.601, 13.85], [8.033, 4.821, 16.066], [4.746, 4.392, 14.907], [1.242, 5.172, 18.495], [10.229, 2.891, 14.421], [4.491, 7.875, 19.583], [9.79, 3.346, 17.231], [1.121, 4.929, 13.111], [1.192, 6.882, 16.746]]}, "structure_after_r2SCAN": {"cell_angstrom": [10.5, 10.5, 30.0], "elements": "O O Si O O O O Si Si O O Si O O O Si O O Si Si Si O O Si O O O Si O O Si Si O O O O O Si Si O O O Si Si O O Si O O Si O O O O O O O O O Si O Si Si O O O O Si Si O O Si O Hf O Hf O Hf Hf O O Hf Hf O O O O Hf O O O O O O O Hf O Hf O Hf O Hf O O Hf O O Hf O O O Hf O Hf O O O O O Hf O O O Hf O O O O Hf Hf O Hf Hf Hf O O O Hf O O O O O Hf O O O O O O Pa Ba O O O O Pa Ba Pa Ba O O O O Ba Pa", "tags": "0111010001010011100100100000110011000100101011101110101000011010111101111122111211212222112221121111121221112222222211111211121212211212222112221111111111111111111111", "positions_angstrom": [[2.293, 9.936, 7.36], [7.806, 0.563, 10.222], [6.194, 8.898, 19.552], [3.008, 5.218, 11.003], [10.026, 10.475, 7.566], [9.578, 7.513, 12.228], [7.614, 9.796, 6.257], [3.198, 8.731, 6.766], [0.568, 2.601, 8.834], [3.861, 1.055, 15.374], [9.346, 1.275, 5.469], [3.86, 1.346, 11.224], [1.461, 1.271, 8.841], [9.196, 4.045, 5.6], [7.335, 4.384, 13.486], [6.602, 5.968, 9.962], [3.323, 3.859, 16.919], [6.15, 9.936, 8.412], [1.002, 10.329, 8.26], [7.877, 4.131, 12.004], [3.392, 6.002, 7.642], [3.493, 7.612, 7.919], [9.242, 5.025, 11.653], [0.441, 7.893, 5.966], [5.853, 1.203, 6.451], [0.282, 7.858, 7.607], [1.754, 5.787, 7.709], [6.083, 5.442, 6.908], [7.957, 6.862, 10.214], [5.139, 0.464, 10.721], [0.398, 6.431, 8.418], [9.341, 2.633, 6.389], [6.945, 4.506, 10.674], [3.74, 2.73, 10.39], [2.081, 8.043, 5.694], [0.166, 2.857, 7.292], [4.703, 9.292, 6.284], [3.046, 4.089, 9.867], [6.062, 10.117, 6.796], [10.09, 9.16, 5.385], [4.009, 6.254, 13.112], [6.029, 2.026, 8.912], [3.906, 6.562, 11.533], [9.2, 10.286, 6.16], [0.8, 9.53, 9.66], [1.484, 3.748, 9.511], [1.073, 10.245, 11.086], [9.614, 5.577, 7.822], [10.244, 0.742, 11.454], [3.092, 1.678, 14.108], [9.678, 2.471, 9.643], [6.267, 6.156, 8.351], [6.491, 6.495, 15.986], [4.55, 5.86, 6.441], [2.501, 0.494, 11.099], [10.116, 6.56, 5.454], [7.469, 5.895, 6.135], [5.995, 3.833, 6.912], [8.076, 2.392, 7.369], [6.292, 0.574, 9.591], [1.799, 0.804, 13.664], [9.087, 5.544, 6.245], [8.98, 1.555, 10.763], [3.85, 4.76, 8.612], [1.024, 9.179, 12.251], [3.197, 7.932, 11.279], [5.346, 6.518, 10.756], [10.504, 8.395, 13.254], [6.465, 2.39, 7.394], [8.339, 2.534, 11.888], [0.145, 6.533, 10.004], [9.324, 6.526, 10.994], [4.907, 3.084, 18.899], [10.368, 4.36, 18.955], [4.855, 1.107, 22.388], [8.347, 2.369, 23.967], [3.038, 10.652, 20.72], [10.498, 9.084, 18.946], [3.155, 4.142, 18.91], [6.593, 3.52, 24.396], [1.0, 7.508, 14.125], [5.252, 7.418, 17.171], [10.093, 4.954, 22.864], [3.331, 5.335, 20.581], [4.854, 6.356, 22.382], [10.1, 1.078, 24.341], [1.344, 1.112, 22.383], [4.849, 7.616, 23.964], [1.904, 9.292, 15.814], [8.42, 5.218, 18.59], [10.102, 8.769, 24.394], [8.35, 9.085, 22.58], [4.852, 9.083, 22.575], [6.474, 10.282, 20.401], [8.976, 10.469, 18.515], [4.848, 2.369, 23.967], [6.688, 2.35, 20.49], [4.949, 6.451, 20.319], [1.04, 0.434, 18.524], [8.426, 6.422, 20.334], [6.586, 5.122, 20.646], [1.344, 2.369, 23.965], [1.315, 5.286, 15.503], [1.344, 3.836, 22.574], [1.346, 7.62, 23.96], [6.786, 7.695, 20.481], [4.114, 1.658, 12.8], [1.543, 3.505, 16.234], [6.604, 1.078, 24.338], [4.847, 3.83, 22.572], [3.096, 6.327, 24.326], [10.1, 10.206, 22.867], [8.343, 6.362, 22.383], [3.095, 4.95, 22.861], [8.344, 3.835, 22.576], [1.338, 6.36, 22.38], [9.987, 2.416, 19.84], [9.928, 5.08, 20.75], [4.629, 9.197, 16.389], [8.369, 1.144, 20.181], [3.481, 6.849, 16.326], [3.097, 8.767, 24.392], [5.12, 5.693, 18.461], [6.742, 3.789, 18.929], [1.938, 8.541, 18.282], [6.598, 6.327, 24.34], [7.966, 2.217, 18.388], [6.597, 8.768, 24.397], [4.701, 1.493, 20.258], [6.603, 10.202, 22.869], [8.355, 1.111, 22.385], [1.424, 1.381, 20.321], [9.905, 1.577, 17.576], [6.596, 4.954, 22.866], [8.895, 1.144, 15.87], [10.095, 3.52, 24.394], [3.097, 1.077, 24.334], [8.349, 7.616, 23.968], [3.096, 3.518, 24.392], [3.026, 2.67, 20.439], [10.188, 10.498, 20.762], [1.349, 9.086, 22.57], [10.094, 6.328, 24.336], [3.1, 10.202, 22.867], [2.595, 3.189, 14.38], [6.79, 3.804, 16.699], [4.452, 0.572, 18.442], [0.967, 1.477, 16.156], [6.727, 8.778, 18.045], [9.326, 6.176, 15.054], [2.939, 10.29, 17.198], [6.494, 0.58, 16.642], [10.105, 7.915, 17.358], [1.451, 2.97, 18.516], [9.658, 9.545, 14.012], [9.695, 7.827, 20.166], [10.237, 1.124, 14.239], [3.443, 8.787, 13.686], [8.161, 4.964, 15.794], [4.735, 4.697, 14.911], [1.383, 5.485, 18.303], [10.283, 3.093, 14.224], [4.668, 8.26, 19.375], [9.952, 3.637, 17.02], [1.137, 5.124, 13.038], [1.364, 7.155, 16.553]]}, "run_times": ["melt and quench of 2 cells with the learned potential PET-MAD, 64 runs (166 atoms): 2,533 to 7,048 s each on 4 vCPUs (AMD EPYC, Intel Xeon).", "r²SCAN relaxation, 128 runs (166 atoms): 292 to 1,799 s each on 16 vCPUs (AMD EPYC, Intel Xeon).", "HSE06 single point, 4 runs (166 atoms): 450 to 884 s each on 16 vCPUs (AMD EPYC, Intel Xeon)."]}